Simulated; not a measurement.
{"material": "amorphous SiO₂/largely crystalline HfO₂ with an oxide layer of 50% Po and 50% Zr", "family": "dipole layers between amorphous silica and largely crystalline hafnia", "design": {"dopant": "Zr", "codopant": "Po", "share": 50}, "added_cations_1e14_per_cm2": {"Po": 3.63, "Zr": 3.63}, "method": "Learned potentials made this structure. NEP89 quenched the two films, and PET-MAD relaxed them, and then, with every mass set to 25 u, melted the middle of the stack at 5000 K, held it at 3200 K for 4.5 ps, cooled it to 1400 K in 9 ps and then to 100 K, and relaxed it. r²SCAN at 500 eV (PAW, Γ point, dipole correction) then relaxed it for up to 12 steps, towards 0.12 eV/Å. Atoms tagged 0 stayed where the potentials put them, and those tagged 2 moved as one body. The undoped stacks' and crystalline oxides' values were calculated beforehand in the DFT code, with the same PAW files. A threshold shift is the vacuum step of a blank, which is the same stack with a layer of HfO₂, less this stack's.", "check_against_measurements": "This method missed its check: for six elements, differences between mean shifts were 0.32 V off, where 0.25 was allowed and predicting no change gives 0.44. That supports a large change's direction, and not its size. The other quantities are unchecked. No measured shift was compared for Po. No measured shift was compared for Zr.", "limits": "There is no silicon channel, gate metal or fixed charge, and the layer was put at the interface by hand. The potentials have no explicit long-range electrostatics. PET-MAD's energies favour large dipoles more than r²SCAN's do, so it probably exaggerates differences between layers. The slab's free faces can set its gap. The melt's height is fixed by an assumed volume for each oxide, which the added thickness mostly repeats.", "note": "This is one small glass. Its step scatters from glass to glass by 0.6 to 1.2 V, depending on the layer, so only the mean of many is a prediction. A state's shares are as the DFT code divides it among the atoms, and another division would give other shares.", "zero_of_the_shifts": "The blank only adds HfO₂ to HfO₂, which should shift nothing, yet its vacuum step lies 0.26 ± 0.05 V from that of the stack with no layer, for an unknown cause. So the zero of these shifts is unsure by about that much, and those from the blank were mostly more negative than the measured ones.", "threshold_shift_of_all_cells_V": {"mean": -0.656, "standard_error": 0.065, "cells": 125, "mean_from_the_stack_with_no_layer": -0.385}, "r2SCAN": {"vacuum_step_hafnia_less_silica_eV": -0.618, "slab_gap_eV": 3.403, "highest_filled_state_shares": {"O": 0.87, "Si": 0.01, "Hf": 0.01, "Zr": 0.01, "Po": 0.09}, "lowest_empty_state_shares": {"O": 0.46, "Si": 0.03, "Hf": 0.01, "Zr": 0.01, "Po": 0.49}, "threshold_shift_V": -1.005, "largest_force_left_eV_per_angstrom": 0.097, "dopants": {"Po": {"effective_coordination_number": 3.96, "oxygen_bond_angstrom": 2.091, "share_of_its_oxygens_on_Si": 0.62, "share_of_its_oxygens_on_Hf": 0.25}, "Zr": {"effective_coordination_number": 5.27, "oxygen_bond_angstrom": 2.076, "share_of_its_oxygens_on_Si": 0.52, "share_of_its_oxygens_on_Hf": 0.57}}, "Si_O_Si_bridges": 35, "oxygens_on_one_Si": 26, "O_O_bonds": 0}, "structure_from_the_learned_potentials": {"cell_angstrom": [10.5, 10.5, 29.0], "elements": "O Si O Si O O O Si Si Si Si O O O O O O O Si O O O O O O O O Si Si O O O Si Si Si Si O O O O O Si O Si Si O O Si O O O Si Si Si O O Si O O O O O O O O O O Si Si O O Si O O O O Hf O Hf O Hf O O O O O O O Hf O O O O Hf O Hf Hf Hf Hf Hf O O O O O O O O Hf Hf O O O O O O O O Hf Hf O O Hf O Hf O O Hf O Hf O Hf O O Hf O Hf O Hf Hf O Hf O O O O O O O Zr O Po O O Zr O O Po O O Po Zr O Po O O Zr O", "tags": "111000110111011110001100110111010010110011110001111000000001000001000001122112111111121221121221221122221211112111222112122222222112112122121122111111111111111111111111", "positions_angstrom": [[5.427, 9.671, 12.983], [4.228, 4.317, 13.998], [6.5, 2.676, 9.568], [8.991, 2.382, 6.207], [5.299, 9.043, 7.106], [9.316, 6.219, 5.121], [2.692, 3.748, 13.912], [9.35, 0.2, 13.615], [4.609, 7.704, 7.689], [0.582, 7.11, 12.738], [7.906, 4.657, 15.631], [1.917, 10.329, 10.291], [9.418, 9.768, 7.469], [9.685, 1.572, 14.365], [6.945, 5.669, 9.584], [0.814, 8.37, 11.766], [4.416, 4.948, 9.541], [3.86, 3.095, 7.995], [1.38, 1.75, 6.566], [6.755, 5.609, 5.114], [1.093, 5.743, 11.969], [4.818, 7.54, 9.272], [10.026, 8.776, 5.12], [5.055, 3.831, 5.855], [9.481, 4.24, 15.614], [8.671, 1.038, 9.769], [8.08, 2.36, 7.561], [5.426, 6.176, 9.936], [6.673, 10.412, 12.307], [9.526, 7.015, 13.203], [10.437, 7.407, 7.319], [4.916, 3.897, 12.601], [5.292, 5.45, 5.787], [2.692, 6.386, 6.138], [2.688, 0.912, 9.334], [8.342, 5.941, 8.747], [5.397, 6.441, 11.516], [9.671, 5.579, 9.585], [0.071, 2.704, 6.48], [8.96, 0.892, 5.503], [1.915, 4.311, 9.544], [7.228, 10.43, 17.768], [7.32, 4.849, 14.138], [8.974, 10.197, 10.637], [9.948, 10.167, 5.97], [8.339, 5.241, 7.306], [8.464, 3.611, 5.288], [7.455, 1.607, 8.838], [9.087, 4.411, 12.135], [1.91, 10.402, 13.022], [1.483, 7.293, 14.11], [4.161, 2.634, 6.472], [5.199, 0.071, 7.621], [8.218, 5.172, 5.687], [0.951, 0.298, 5.968], [2.693, 2.35, 5.801], [10.4, 7.28, 5.688], [2.547, 5.174, 7.231], [3.906, 0.121, 8.6], [9.812, 9.082, 9.798], [8.208, 7.57, 8.588], [5.4, 6.366, 7.154], [3.919, 6.022, 5.104], [6.625, 0.3, 8.329], [1.715, 1.569, 8.13], [3.399, 1.945, 10.38], [4.995, 1.237, 6.495], [9.597, 8.398, 8.319], [3.162, 4.442, 8.559], [3.12, 7.67, 7.032], [1.366, 6.71, 5.286], [2.045, 9.459, 11.69], [2.57, 7.547, 19.49], [1.812, 9.692, 23.892], [1.813, 6.194, 23.896], [0.24, 6.112, 20.293], [6.676, 6.178, 18.266], [1.81, 2.692, 23.892], [9.436, 1.167, 19.764], [5.29, 6.102, 20.152], [1.615, 2.785, 18.389], [4.807, 7.001, 17.699], [3.804, 2.542, 18.076], [10.396, 7.818, 18.347], [0.376, 2.743, 20.259], [4.217, 4.444, 21.883], [8.252, 10.094, 19.035], [9.467, 4.45, 21.881], [2.963, 7.943, 23.468], [10.312, 1.7, 18.047], [5.767, 4.334, 18.158], [9.47, 7.942, 21.883], [6.011, 0.952, 18.225], [2.959, 0.942, 23.465], [6.738, 0.945, 22.079], [5.983, 9.726, 15.081], [0.377, 9.692, 22.363], [5.628, 6.194, 22.367], [8.974, 8.06, 19.715], [4.551, 8.065, 19.594], [9.464, 0.949, 21.88], [1.492, 4.444, 22.078], [9.503, 9.696, 23.831], [9.501, 2.696, 23.832], [7.515, 9.619, 11.16], [9.505, 6.194, 23.838], [6.674, 9.202, 16.861], [1.012, 10.304, 16.795], [9.466, 4.374, 19.8], [4.422, 4.28, 19.66], [6.742, 4.445, 22.077], [8.319, 5.977, 19.451], [2.214, 0.971, 19.257], [7.431, 3.216, 16.283], [4.213, 0.944, 21.882], [7.064, 6.194, 23.895], [4.254, 9.695, 23.84], [6.653, 7.561, 13.702], [1.306, 6.267, 18.552], [8.209, 0.944, 23.464], [3.693, 9.604, 18.481], [4.254, 6.191, 23.836], [8.213, 7.943, 23.466], [1.497, 7.943, 22.076], [2.96, 4.442, 23.466], [7.061, 2.696, 23.893], [6.744, 7.942, 22.078], [5.624, 2.695, 22.366], [7.063, 9.692, 23.893], [4.288, 0.863, 19.525], [6.16, 1.349, 11.864], [5.625, 9.693, 22.367], [5.182, 2.592, 20.321], [5.333, 9.772, 20.334], [0.374, 2.694, 22.363], [7.59, 5.932, 16.543], [8.211, 4.444, 23.466], [1.488, 0.943, 22.076], [5.479, 2.57, 16.798], [0.376, 6.195, 22.367], [2.504, 4.538, 19.22], [3.633, 6.944, 16.142], [4.219, 7.949, 21.885], [4.251, 2.693, 23.835], [0.162, 4.502, 18.204], [9.681, 0.202, 12.016], [7.677, 10.456, 13.679], [5.32, 0.943, 15.576], [10.069, 9.484, 14.422], [1.605, 9.464, 18.491], [4.853, 3.778, 15.376], [1.55, 9.432, 14.938], [8.286, 2.757, 19.672], [2.098, 7.877, 16.944], [5.093, 2.742, 10.978], [4.118, 5.976, 14.23], [6.946, 7.961, 19.17], [0.168, 4.298, 10.86], [2.349, 5.352, 16.601], [4.323, 8.51, 15.028], [7.794, 6.101, 12.614], [9.431, 2.19, 16.248], [1.144, 2.85, 16.261], [1.201, 4.537, 15.098], [0.086, 9.729, 20.144], [8.141, 0.753, 16.709], [4.711, 7.653, 12.98], [3.359, 8.527, 11.796]]}, "structure_after_r2SCAN": {"cell_angstrom": [10.5, 10.5, 29.0], "elements": "O Si O Si O O O Si Si Si Si O O O O O O O Si O O O O O O O O Si Si O O O Si Si Si Si O O O O O Si O Si Si O O Si O O O Si Si Si O O Si O O O O O O O O O O Si Si O O Si O O O O Hf O Hf O Hf O O O O O O O Hf O O O O Hf O Hf Hf Hf Hf Hf O O O O O O O O Hf Hf O O O O O O O O Hf Hf O O Hf O Hf O O Hf O Hf O Hf O O Hf O Hf O Hf Hf O Hf O O O O O O O Zr O Po O O Zr O O Po O O Po Zr O Po O O Zr O", "tags": "111000110111011110001100110111010010110011110001111000000001000001000001122112111111121221121221221122221211112111222112122222222112112122121122111111111111111111111111", "positions_angstrom": [[5.435, 9.579, 12.849], [4.294, 4.194, 13.914], [6.512, 2.675, 9.544], [8.991, 2.382, 6.207], [5.299, 9.043, 7.106], [9.316, 6.219, 5.121], [2.773, 3.602, 13.79], [9.393, 0.077, 13.56], [4.609, 7.704, 7.689], [0.612, 6.971, 12.699], [8.0, 4.5, 15.524], [1.913, 10.248, 10.251], [9.418, 9.768, 7.469], [9.785, 1.441, 14.29], [6.958, 5.634, 9.563], [0.822, 8.241, 11.727], [4.419, 4.947, 9.519], [3.86, 3.095, 7.995], [1.38, 1.75, 6.566], [6.755, 5.609, 5.114], [1.069, 5.581, 11.939], [4.851, 7.528, 9.268], [10.026, 8.776, 5.12], [5.055, 3.831, 5.855], [9.57, 4.085, 15.423], [8.693, 1.027, 9.749], [8.08, 2.36, 7.561], [5.447, 6.148, 9.907], [6.696, 10.333, 12.229], [9.572, 6.851, 13.212], [10.437, 7.407, 7.319], [5.026, 3.842, 12.517], [5.292, 5.45, 5.787], [2.692, 6.386, 6.138], [2.666, 0.875, 9.333], [8.342, 5.941, 8.747], [5.466, 6.371, 11.49], [9.687, 5.588, 9.563], [0.071, 2.704, 6.48], [8.96, 0.892, 5.503], [1.915, 4.303, 9.531], [7.319, 10.257, 17.634], [7.336, 4.769, 14.074], [9.001, 10.17, 10.595], [9.948, 10.167, 5.97], [8.339, 5.241, 7.306], [8.464, 3.611, 5.288], [7.467, 1.596, 8.832], [8.986, 4.323, 11.969], [1.965, 10.274, 12.972], [1.547, 7.128, 14.036], [4.161, 2.634, 6.472], [5.199, 0.071, 7.621], [8.218, 5.172, 5.687], [0.951, 0.298, 5.968], [2.693, 2.35, 5.801], [10.4, 7.28, 5.688], [2.547, 5.174, 7.231], [3.906, 0.121, 8.6], [9.863, 9.061, 9.78], [8.208, 7.57, 8.588], [5.4, 6.366, 7.154], [3.919, 6.022, 5.104], [6.625, 0.3, 8.329], [1.715, 1.569, 8.13], [3.345, 1.917, 10.386], [4.995, 1.237, 6.495], [9.597, 8.398, 8.319], [3.162, 4.442, 8.559], [3.12, 7.67, 7.032], [1.366, 6.71, 5.286], [2.048, 9.348, 11.636], [2.646, 7.341, 19.301], [1.894, 9.479, 23.75], [1.895, 5.981, 23.754], [0.33, 5.89, 20.144], [6.764, 5.975, 18.164], [1.892, 2.478, 23.75], [9.535, 0.942, 19.634], [5.368, 5.896, 20.012], [1.71, 2.562, 18.26], [4.912, 6.833, 17.562], [3.878, 2.33, 17.928], [10.472, 7.605, 18.189], [0.463, 2.537, 20.116], [4.299, 4.231, 21.74], [8.338, 9.897, 18.893], [9.548, 4.236, 21.739], [3.044, 7.729, 23.325], [10.412, 1.489, 17.92], [5.834, 4.142, 18.033], [9.552, 7.728, 21.741], [6.1, 0.769, 18.094], [3.041, 0.729, 23.322], [6.82, 0.731, 21.937], [6.065, 9.537, 14.967], [0.458, 9.479, 22.22], [5.709, 5.98, 22.224], [9.064, 7.849, 19.574], [4.633, 7.865, 19.472], [9.545, 0.735, 21.738], [1.574, 4.231, 21.936], [9.585, 9.483, 23.688], [9.583, 2.483, 23.69], [7.55, 9.556, 11.08], [9.587, 5.98, 23.696], [6.774, 9.028, 16.726], [1.166, 10.179, 16.673], [9.538, 4.143, 19.666], [4.492, 4.077, 19.536], [6.824, 4.232, 21.934], [8.402, 5.757, 19.34], [2.304, 0.763, 19.146], [7.524, 3.06, 16.173], [4.295, 0.73, 21.74], [7.146, 5.98, 23.753], [4.336, 9.482, 23.698], [6.65, 7.534, 13.695], [1.356, 6.049, 18.427], [8.29, 0.731, 23.322], [3.782, 9.406, 18.36], [4.336, 5.978, 23.693], [8.295, 7.73, 23.324], [1.579, 7.73, 21.934], [3.041, 4.228, 23.324], [7.142, 2.482, 23.751], [6.826, 7.729, 21.936], [5.705, 2.482, 22.224], [7.145, 9.479, 23.751], [4.379, 0.659, 19.41], [6.192, 1.27, 11.785], [5.707, 9.479, 22.225], [5.266, 2.39, 20.172], [5.428, 9.566, 20.188], [0.456, 2.481, 22.221], [7.734, 5.76, 16.469], [8.293, 4.231, 23.324], [1.57, 0.73, 21.933], [5.559, 2.39, 16.683], [0.458, 5.982, 22.224], [2.578, 4.324, 19.063], [3.713, 6.802, 16.038], [4.301, 7.736, 21.743], [4.332, 2.48, 23.692], [0.217, 4.274, 18.042], [9.73, 0.135, 11.965], [7.712, 10.357, 13.59], [5.433, 0.778, 15.443], [10.092, 9.342, 14.342], [1.707, 9.268, 18.356], [4.919, 3.628, 15.278], [1.586, 9.253, 14.855], [8.38, 2.525, 19.513], [2.178, 7.767, 16.754], [5.096, 2.658, 10.936], [4.174, 5.846, 14.138], [7.042, 7.759, 19.046], [0.125, 4.217, 10.774], [2.413, 5.223, 16.472], [4.325, 8.404, 14.922], [7.818, 6.033, 12.595], [9.515, 2.052, 16.171], [1.256, 2.676, 16.13], [1.299, 4.345, 15.0], [0.17, 9.51, 19.995], [8.239, 0.589, 16.588], [4.714, 7.577, 12.913], [3.356, 8.396, 11.703]]}, "run_times": ["melt and quench of 2 cells with the learned potential PET-MAD, 64 runs (168 atoms): 2,238 to 5,325 s each on 4 vCPUs (AMD EPYC, Intel Xeon).", "r²SCAN relaxation, 127 runs (168 atoms): 553 to 5,381 s each on 16 vCPUs (AMD EPYC, Intel Xeon).", "HSE06 single point, 4 runs (168 atoms): 785 to 1,457 s each on 16 vCPUs (AMD EPYC, Intel Xeon)."]}